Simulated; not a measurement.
{"formula": "La4GaSb", "space_group": "C2/c", "property": "electric field gradients and quadrupole couplings", "method": {"name": "r²SCAN", "program": "dft", "known_error": "In our tests on 74 crystals, none a known magnet or with a U, 83 quadrupole couplings lay typically 10% from the measured ones, but small ones can be far off, and in four salts with nearly degenerate d orbitals Fe's Mössbauer splittings were mostly 1.6 to 3 times too large."}, "notes": ["The gradients are for atoms at rest. Vzz is the tensor's principal value of largest size. A coupling is the size of eQVzz/h, for the isotope's tabulated quadrupole moment Q (Stone, IAEA, INDC(NDS)-0833, 2021). A site's number counts its element's sites in the structure's order.", "Spin–orbit coupling is left out, which can move the gradients at and beside Sb. In our tests it moved some heavy elements' by next to nothing, and Bi's in Bi₂Se₃ by over half."], "caution": "Some of these results are doubtful; see the notes after them.", "structure": {"cell": {"a": 9.04, "b": 14.409, "c": 6.309, "beta": 112.92}, "sites": [["La", "8f", 0.1081, 0.1848, 0.0617], ["La", "8f", 0.1907, 0.4166, 0.3418], ["Ga", "4e", 0, 1.0001, 0.25], ["Sb", "4e", 0, 0.6189, 0.25]], "relaxed_in": "r²SCAN", "starting_structure": "a calculated one from the Alexandria database"}, "values": {"sites": {"La1": {"Vzz_1e21_V_per_m2": -10.2, "asymmetry": 0.42, "isotope": "139La", "quadrupole_coupling_size_MHz": 50.8, "highest_NQR_line_MHz": 10.7}, "La2": {"Vzz_1e21_V_per_m2": 10.1, "asymmetry": 0.18, "isotope": "139La", "quadrupole_coupling_size_MHz": 50.1, "highest_NQR_line_MHz": 10.7}, "Ga": {"Vzz_1e21_V_per_m2": 7.55, "asymmetry": 0.18, "isotope": "69Ga", "quadrupole_coupling_size_MHz": 31.2, "highest_NQR_line_MHz": 15.7}, "Sb": {"Vzz_1e21_V_per_m2": 6.62, "asymmetry": 0.02, "Vzz_axis": "at 84° to its shortest bond (to La)", "isotope": "121Sb", "quadrupole_coupling_size_MHz": 86.9, "highest_NQR_line_MHz": 26.1}}}, "ground_state": {"method": "r²SCAN", "program": "dft", "energy_above_hull_meV_per_atom": 76, "magnetic_order": "ferromagnetic", "kind_of_order_is_decided_in_this_method": false}, "notes_on_the_results": {"notes": ["The run for the nuclei lost most of the crystal's weak moments, so its values aren't those of the magnetic state.", "By Löwdin's projections, Sb's p orbital along the axis of Vzz holds 1.23 electrons, and the two across it 1.24 each on average. These counts move charge from anions to cations, so they compare only between sites with like neighbours, and to about 0.03 electron. In our tests an imbalance of under 0.2 electron followed the gradient poorly.", "At La1, La2 and Ga, a coarser mesh of k-points may change the gradient by up to a quarter, or by 0.04 × 10²¹ V/m² where it is small.", "The remaining notes are on the crystal's structure and ground state.", "The magnetic order is undecided, since the lowest states are too close to rank with confidence. DFT often gives a metal weak moments that the real one lacks, so this one's may not be real."]}, "run_times": {"this_property": ["r²SCAN single point with electric field gradients, 2 runs (12 atoms, spin-polarised): 3.1 min (288 k-points) and 4.2 min (528 k-points) on 16 vCPUs (AMD EPYC).", "r²SCAN single point, 2 runs (12 atoms, 288 k-points, spin-polarised): 3.1 to 4.2 min each on 16 vCPUs (AMD EPYC).", "Together these used 3.9 vCPU-hours."]}}